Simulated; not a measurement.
{"formula": "MgRu2Zn", "space_group": "P4mm", "property": "optical response and colour of a metal", "method": {"name": "r²SCAN", "program": "dft", "known_error": "In our tests on 21 metals, its reflectance near 633 nm missed the measured one by 4 percentage points in the median, but by 19 to 28 in copper, TiN and AuAl₂, and in an earlier test by 38 in VN."}, "notes": ["The spectrum is that of independent particles, without local fields or spin–orbit coupling. The free electrons' damping isn't calculated, but taken as 0.1 eV. The transitions between bands are smeared by 0.1 eV, and their lifetimes, which would smooth peaks and dips, are left out.", "A reflectance is a flat surface's at normal incidence, and the colour is that of its mirror reflection in daylight. They and ε are means over polarisations. The film is free-standing and has that mean ε, and the sunlight is AM1.5G. The sphere is far smaller than the wavelength, and a value for a range is a mean over photon energy. The dip is the lowest clear local minimum from 390 to 750 nm, and its place is only rough.", "The lowest plasmon is taken as the first energy at which ε₁ rises through zero with an ε₂ under 2, or under 5 if that zero is sharp. The strongest peak of energy loss can lie far higher. Over 8 eV ε₁ often grazes zero, so the plasmon can be many eV wide, and another zero could have counted. Its energy hasn't been tested against measurement."], "values": {"unscreened_plasma_energy_of_free_electrons_eV": 2.56, "least_unscreened_plasma_energy_over_polarisations_eV": 1.63, "polarisation_of_plasmon_and_onset": "across c", "lowest_plasmon_eV": 11.43, "interband_onset_eV": null, "reflectance_percent": {"450 nm": 61, "550 nm": 63, "633 nm": 66, "650 nm": 66}, "permittivity_at_633_nm": {"ε1": 9.4, "ε2": 55}, "dip_in_reflectance": {"wavelength_nm": 440, "reflectance_percent": 60}, "interband_ε2": {"0.5 eV": 16, "0.75 eV": 17, "1 eV": 23, "1.25 eV": 31, "1.5 eV": 35, "2 eV": 53, "3 eV": 29, "5 eV": 8.4}, "colour_CIELAB": {"L*": 84, "a*": 2, "b*": 2, "C*": 3}, "sunlight_absorbed_by_an_opaque_piece_percent": 39, "daylight_through_a_10_nm_film_percent": 10, "width_of_hyperbolic_range_eV": 0.0, "absorption_of_a_small_sphere_in_water_um2_per_um3": {"400 to 700 nm": 7.7, "700 to 1350 nm": 1.8}, "mean_interband_ε2_from_800_to_2500_nm": 24}, "structure": {"cell": {"a": 2.93, "c": 6.751}, "sites": [["Mg", "1a", 0, 0, 0], ["Ru", "1a", 0, 0, 0.4898], ["Ru", "1b", 0.5, 0.5, 0.2609], ["Zn", "1b", 0.5, 0.5, 0.7237]], "relaxed_in": "r²SCAN", "starting_structure": "a calculated one from the Alexandria database"}, "ground_state": {"method": "r²SCAN", "program": "dft", "energy_above_hull_meV_per_atom": 89, "magnetic_order": "none"}, "notes_on_the_results": {"notes": ["The free electrons' plasma energy is 2.56 eV (2.9 across c and 1.6 along c). The plasmon is given for light polarised across c, where the crystal conducts best. That polarisation's ε₁ first rises through zero at 0.42 eV, but with an ε₂ of 34 that is too damped to count as a plasmon. The lowest zero that is sharp, or has little loss, is the plasmon at 11.43 eV.", "Up to 8 eV, the mean ε₂ of the transitions between bands has a local peak of 55 at 1.9 eV. For light polarised across c, the ε₂ of the transitions between bands is already over 1 at 0.3 eV, the lowest energy that is looked at, so no onset is given. A clear window, in which it stays under 1 just above the plasmon, is looked for only where the plasmon lies under 5 eV.", "At 633 nm, depending on the polarisation, it reflects 65% across c and 70% along c, a contrast of 5 points.", "The absorption of a small sphere of it in water has no strong, clear peak between 0.5 and 5 eV, but rises to 58 μm² per μm³ by 5 eV. The sphere's plasmon needs ε₁ near −3.5 and a small ε₂.", "From 2.23 eV to 2.47 eV, ε₁ is negative for one polarisation and positive for another, and that is the widest of several such stretches. But to count as hyperbolic it has to be larger in size than ε₂ in both, and no such range is 0.05 eV wide. Within that stretch it comes nearest at 2.36 eV, where ε is 3.0 + 31i across c and −6.3 + 40i along c."]}, "run_times": {"this_property": ["r²SCAN single point with independent-particle optics (4 atoms, 968 k-points, 484-point k-mesh for the optics, 57 bands, k·p interpolation between the k-points): 62 s on 4 vCPUs (Intel Xeon)."]}}